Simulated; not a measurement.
{"formula": "C8H24Br3N4O4Pd", "space_group": "C2", "property": "optical response and colour of a metal", "method": {"name": "r²SCAN+rVV10", "program": "dft", "known_error": "In our tests on 21 metals, its reflectance near 633 nm missed the measured one by 4 percentage points in the median, but by 19 to 28 in copper, TiN and AuAl₂, and in an earlier test by 38 in VN."}, "notes": ["The spectrum is that of independent particles, without local fields or spin–orbit coupling. The free electrons' damping isn't calculated, but taken as 0.1 eV. The transitions between bands are smeared by 0.1 eV, and their lifetimes, which would smooth peaks and dips, are left out.", "A reflectance is a flat surface's at normal incidence, and the colour is that of its mirror reflection in daylight. They and ε are means over polarisations. The film is free-standing and has that mean ε, and the sunlight is AM1.5G. The sphere is far smaller than the wavelength, and a value for a range is a mean over photon energy.", "The lowest plasmon is taken as the first energy at which ε₁ rises through zero with an ε₂ under 2, or under 5 if that zero is sharp. The strongest peak of energy loss can lie far higher."], "caution": "Some of these results are doubtful; see the notes after them.", "values": {"unscreened_plasma_energy_of_free_electrons_eV": 1.97, "least_unscreened_plasma_energy_over_polarisations_eV": 0.01, "polarisation_of_plasmon_and_onset": "in the direction in which the crystal conducts best", "lowest_plasmon_eV": 1.97, "interband_onset_eV": 6.1, "width_of_clear_window_above_plasmon_eV": 4.14, "reflectance_percent": {"450 nm": 9, "550 nm": 7, "633 nm": 15, "650 nm": 19}, "permittivity_at_633_nm": {"ε1": 2.4, "ε2": 0.19}, "interband_ε2": {"0.5 eV": 0.0, "0.75 eV": 0.0, "1 eV": 0.0, "1.25 eV": 0.01, "1.5 eV": 0.08, "2 eV": 0.13, "3 eV": 1.3, "5 eV": 1.0}, "colour_CIELAB": {"L*": 34, "a*": 15, "b*": -2, "C*": 15}, "sunlight_absorbed_by_an_opaque_piece_percent": 77, "daylight_through_a_10_nm_film_percent": 97, "width_of_hyperbolic_range_eV": 1.56, "absorption_of_a_small_sphere_in_water_um2_per_um3": {"400 to 700 nm": 2.5, "700 to 1350 nm": 16}, "mean_interband_ε2_from_800_to_2500_nm": 0.02}, "structure": {"cell": {"a": 21.85, "b": 5.157, "c": 7.386, "beta": 99.66}, "sites": [["N", "4c", 0.0707, 0, 0.8475], ["N", "4c", 0.0726, 0.9992, 0.2176], ["H", "4c", 0.0635, 0.1341, 0.7432], ["H", "4c", 0.0658, 0.8671, 0.3164], ["H", "4c", 0.072, 0.8204, 0.7883], ["H", "4c", 0.0753, 0.1796, 0.2776], ["H", "4c", 0.1322, 0.7213, 0.1374], ["H", "4c", 0.1346, 0.2689, 0.9819], ["H", "4c", 0.1626, 0.624, 0.7593], ["H", "4c", 0.1801, 0.041, 0.7361], ["H", "4c", 0.1842, 0.9212, 0.427], ["H", "4c", 0.1703, 0.3497, 0.392], ["H", "4c", 0.2287, 0.0317, 0.9529], ["H", "4c", 0.2296, 0.9294, 0.2508], ["Pd", "2a", 0, 1.0001, 0], ["C", "4c", 0.1315, 0.0581, 0.9665], ["C", "4c", 0.1318, 0.9322, 0.153], ["C", "4c", 0.1849, 0.9613, 0.8754], ["C", "4c", 0.1882, 1.0097, 0.2945], ["O", "4c", 0.1869, 0.6865, 0.8739], ["O", "4c", 0.1966, 0.2817, 0.3091], ["Br", "2a", 0, 0.4999, 0], ["Br", "4c", 0.0877, 0.4935, 0.5325]], "relaxed_in": "r²SCAN+rVV10", "starting_structure": "a measured one from the Crystallography Open Database"}, "ground_state": {"method": "r²SCAN+rVV10", "program": "dft", "energy_above_hull_meV_per_atom": 160, "magnetic_order": "none"}, "notes_on_the_results": {"notes": ["The free electrons' plasma energy is 1.97 eV (3.4 along b, 0.0 along c and 0.0 perpendicular to the bc plane). The plasmon is given for light polarised in the direction in which the crystal conducts best. With the transitions between bands, the lowest plasmon lies at 1.97 eV, where that polarisation's ε₁ rises through zero and ε₂, with the free electrons' part, is 0.29.", "Up to 8 eV, the mean ε₂ of the transitions between bands has local peaks of 1.2 at 3.1 eV, 1.4 at 4.9 eV and 2.8 at 5.8 eV. For light polarised in the direction in which the crystal conducts best, the ε₂ of the transitions between bands first reaches 1 at 6.10 eV. It stays under 1 from the plasmon up to 6.10 eV, which is a clear window of 4.14 eV.", "At 633 nm, by axis, ε is −0.02 + 0.29i along b, 3.4 + 0.10i along c and 3.7 + 0.16i perpendicular to the bc plane. Depending on the polarisation, the reflectance runs from 9 to 27%, a contrast of 18 points.", "Between 0.5 and 5 eV, a small sphere of it in water absorbs with its most prominent peak at 1.33 eV, where its cross-section for each volume is 92 μm² per μm³ and ε is −3.5 + 0.52i for the polarisation that absorbs most. The sphere's plasmon needs ε₁ near −3.5 and a small ε₂.", "From 0.3 eV, the lowest energy that is looked at, to 1.86 eV the crystal is hyperbolic: ε₁ is negative for one polarisation and positive for another, and in both larger in size than ε₂. The loss matters least at 1.12 eV, where ε is −6.2 + 0.82i along b and 3.5 + 0.00i perpendicular to the bc plane. Its upper end is set by the negative ε₁, and just beyond it ε is −0.30 + 0.32i along b.", "Local fields would change ε most for light polarised perpendicular to its chains. Its free electrons move almost only along one direction. Such a metal often opens a gap by a Peierls distortion, which needs a larger cell or less symmetry than the relaxation allows.", "The remaining notes are on the crystal's structure and ground state.", "The ground state's Fermi level lies about 1.7 eV below a gap of about 2.5 eV, with 3 holes between them for every 44 atoms."]}, "run_times": {"this_property": ["r²SCAN+rVV10 single point with independent-particle optics (44 atoms, 162 k-points, 146 empty bands): 3.1 h on 16 vCPUs (AMD EPYC)."]}}